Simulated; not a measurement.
{"formula": "CaBiTaO5", "space_group": "Pbca", "property": "Bader charges", "method": {"name": "r²SCAN, with Bader's analysis of the density", "program": "our DFT code", "known_error": "In our tests on over 100 crystals, our DFT code's and VASP's mean charges of an element differed by 0.01 e in the median, and by about 0.3 e at most, in perchlorates, where our DFT code's match a calculation with all the electrons."}, "notes": ["Sites are numbered by element in the order of the structure's list, and are given only where an element's atoms differ by 0.05 e or more.", "A Bader charge is not an oxidation state: in a salt it's usually smaller, and in an alloy it also counts how the atoms share the space.", "Our own script averages the atoms' charges, and gives any maximum of the density on a bond between two like atoms of a non-metal or metalloid to those atoms.", "The values leave out spin–orbit coupling.", "The remaining notes are on the crystal's structure and ground state.", "With spin–orbit coupling a gap in r²SCAN is usually too narrow, so it needn't be nearer the real one than the gap without."], "caution": "The crystal's structure or ground state is in some doubt; see the notes after the results.", "structure": {"cell": {"a": 5.482, "b": 16.082, "c": 10.413}, "sites": [["Ca", "8c", 0.0257, 0.069, 0.1342], ["Bi", "8c", 0.0431, 0.7434, 0.145], ["Ta", "8c", 0.0313, 0.5748, 0.8825], ["O", "8c", 0.0911, 0.1758, 0.6918], ["O", "8c", 0.222, 0.6387, -0.0047], ["O", "8c", 0.2158, 0.031, 0.5084], ["O", "8c", 0.2534, 0.5232, 0.7646], ["O", "8c", 0.2461, 0.6683, 0.2761]], "relaxed_in": "r²SCAN", "starting_structure": "a calculated one from the Alexandria database"}, "values": {"mean_charges_e": {"Ca": 1.61, "Bi": 1.94, "Ta": 2.94, "O": -1.3}, "charges_of_unlike_sites_e": {"O1": -1.27, "O2": -1.28, "O3": -1.32, "O4": -1.33, "O5": -1.29}, "mean_basin_volumes_Å3": {"Ca": 11.6, "Bi": 20.4, "Ta": 9.9, "O": 14.6}}, "ground_state": {"method": "r²SCAN", "program": "our DFT code", "energy_above_hull_meV_per_atom": 30, "magnetic_order": "none"}, "notes_on_the_results": {"notes": ["The remaining notes are on the crystal's structure and ground state.", "The ground state's band edges weren't searched for again with spin–orbit coupling, so its gap with that may be too wide.", "Without spin–orbit coupling, a wide gap in r²SCAN of an oxide of Bi is typically within about 10% of the measured edge of absorption."]}, "run_times": {"this_property": ["Our DFT code, r²SCAN single point with Bader charges (64 atoms, 48 k-points): 69 s on 16 vCPUs (Intel Xeon)."]}}